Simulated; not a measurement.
{"formula": "CaNi4Ge", "space_group": "Cmmm", "property": "optical response and colour of a metal", "method": {"name": "r²SCAN", "program": "dft", "known_error": "In our tests on 21 metals, its reflectance near 633 nm missed the measured one by 4 percentage points in the median, but by 19 to 28 in copper, TiN and AuAl₂, and in an earlier test by 38 in VN."}, "notes": ["The spectrum is that of independent particles, without local fields or spin–orbit coupling. The free electrons' damping isn't calculated, but taken as 0.1 eV. The transitions between bands are smeared by 0.1 eV, and their lifetimes, which would smooth peaks and dips, are left out.", "A reflectance is a flat surface's at normal incidence, and the colour is that of its mirror reflection in daylight. They and ε are means over polarisations. The film is free-standing and has that mean ε, and the sunlight is AM1.5G. The sphere is far smaller than the wavelength, and a value for a range is a mean over photon energy.", "The lowest plasmon is taken as the first energy at which ε₁ rises through zero with an ε₂ under 2, or under 5 if that zero is sharp. The strongest peak of energy loss can lie far higher. Over 8 eV ε₁ often grazes zero, so the plasmon can be many eV wide, and another zero could have counted. Its energy hasn't been tested against measurement."], "values": {"unscreened_plasma_energy_of_free_electrons_eV": 3.75, "least_unscreened_plasma_energy_over_polarisations_eV": 3.22, "polarisation_of_plasmon_and_onset": "along b", "lowest_plasmon_eV": 14.41, "interband_onset_eV": null, "reflectance_percent": {"450 nm": 55, "550 nm": 61, "633 nm": 64, "650 nm": 64}, "permittivity_at_633_nm": {"ε1": -8.4, "ε2": 18}, "interband_ε2": {"0.5 eV": 106, "0.75 eV": 66, "1 eV": 43, "1.25 eV": 29, "1.5 eV": 25, "2 eV": 18, "3 eV": 8.6, "5 eV": 5.5}, "plasmonic_quality_−ε1/ε2_at_633_nm": 0.46, "colour_CIELAB": {"L*": 82, "a*": 0, "b*": 6, "C*": 6}, "sunlight_absorbed_by_an_opaque_piece_percent": 35, "daylight_through_a_10_nm_film_percent": 28, "width_of_hyperbolic_range_eV": 0.0, "absorption_of_a_small_sphere_in_water_um2_per_um3": {"400 to 700 nm": 22, "700 to 1350 nm": 4.7}, "mean_interband_ε2_from_800_to_2500_nm": 49}, "structure": {"cell": {"a": 5.029, "b": 8.39, "c": 3.926}, "sites": [["Ca", "2a", 0, 0, 0], ["Ni", "4f", 0.25, 0.25, 0.5], ["Ni", "4i", 0, 0.3344, 0], ["Ge", "2c", 0.5, 0, 0.5]], "relaxed_in": "r²SCAN", "starting_structure": "a guess, made by putting other elements into another crystal's structure, and relaxing or resizing it with learned potentials"}, "ground_state": {"method": "r²SCAN", "program": "dft", "energy_above_hull_meV_per_atom": 0, "magnetic_order": "none"}, "notes_on_the_results": {"notes": ["The free electrons' plasma energy is 3.75 eV (3.8 along a, 4.2 along b and 3.2 along c). The plasmon is given for light polarised along b, where the crystal conducts best. With the transitions between bands, the lowest plasmon lies at 14.41 eV, where that polarisation's ε₁ rises through zero and ε₂, with the free electrons' part, is 1.1.", "For light polarised along b, the ε₂ of the transitions between bands is already over 1 at 0.3 eV, the lowest energy that is looked at, so no onset is given. A clear window, in which it stays under 1 just above the plasmon, is looked for only where the plasmon lies under 5 eV.", "At 633 nm, depending on the polarisation, it reflects 65% along a, 63% along b and 63% along c, a contrast of 2 points.", "The absorption of a small sphere of it in water has no strong, clear peak between 0.5 and 5 eV, but rises to 67 μm² per μm³ by 5 eV. The sphere's plasmon needs ε₁ near −3.5 and a small ε₂.", "From 4.35 eV to 8 eV, the highest that is looked at, ε₁ is negative for one polarisation and positive for another, and that is the widest of several such stretches. But to count as hyperbolic it has to be larger in size than ε₂ in both, and no such range is 0.05 eV wide. Within that stretch it comes nearest at 7.92 eV, where ε is 0.59 + 3.8i along a, −1.2 + 3.4i along b and 1.7 + 3.9i along c."]}, "run_times": {"this_property": ["r²SCAN single point with independent-particle optics (6 atoms, 756 k-points, 101 bands, k·p interpolation between the k-points): 1.7 min on 4 vCPUs (AMD EPYC)."]}}